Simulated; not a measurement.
{"formula": "Hf2TiNi2Pd2As4", "space_group": "Pm", "property": "orbital make-up of the electronic states", "method": {"name": "r²SCAN, with Löwdin's projections of the states", "program": "our DFT code", "known_error": "In our tests on 61 crystals, our DFT code and VASP agreed within 0.05 eV on a centre and 1 point on a share nine times in ten, but another choice of orbitals often changes a share by 10 to 60% of itself, and typically moves a centre by 0.1 eV, or by 0.3 for an early metal's d and 0.7 for a metal's p."}, "notes": ["Our DFT code projects the states on free atoms' orbitals, made orthogonal by Löwdin's method, and our own script averages over energy, so counts and shares are approximate.", "A shell's centre is the mean energy of the middle 80% of its filled states, over all its element's atoms, and its marks are the means around their 10% and 90% points. Its count includes its share of the bonds, so a formally empty shell has one too.", "Energies are from the Fermi level, and states are counted down to −12 eV, or −17 for Hf 5d, Ti 3d, As 4s and As 4p. A shell may have gaps between its marks, so its centre is a mean and needn't be a level. Weight in a distant band can pull a mark far out, and the centre too.", "Densities of states are of both spins, and are converged to about 5%, except beside narrow peaks and in dips. Those at the Fermi level are averaged over about 0.1 eV, so beside a steep edge they take in its tail.", "The rest of the states lies in shells that aren't named, such as most elements' outer s, or in no orbital, as between the atoms. Most metals' empty p shells aren't projected on, so their neighbours' counts and shares take in part of that weight.", "These states are calculated without spin–orbit coupling, which would split Hf 5d."], "values": {"filled_shells": {"Hf 5d": {"electrons_per_atom": 3.1, "centre_eV": -3.26, "lower_mark_eV": null, "upper_mark_eV": -0.8}, "Ti 3d": {"electrons_per_atom": 3.0, "centre_eV": -2.3, "lower_mark_eV": -6.3, "upper_mark_eV": -0.6}, "Ni 3d": {"electrons_per_atom": 8.9, "centre_eV": -2.04, "lower_mark_eV": -3.8, "upper_mark_eV": -0.9}, "Pd 4d": {"electrons_per_atom": 9.1, "centre_eV": -4.14, "lower_mark_eV": -6.0, "upper_mark_eV": -1.9}, "As 4s": {"electrons_per_atom": 1.6, "centre_eV": -12.19, "lower_mark_eV": -13.1, "upper_mark_eV": -7.5}, "As 4p": {"electrons_per_atom": 3.8, "centre_eV": -4.35, "lower_mark_eV": -6.6, "upper_mark_eV": -1.3}}, "states_at_the_fermi_level_per_eV_per_atom": 0.1, "mean_states_per_eV_per_atom_in_ranges_from_the_fermi_level": {"−1.5 to 0 eV": 0.63, "−0.3 to 0 eV": 0.14, "0 to 0.3 eV": 0.3, "0 to 1.5 eV": 0.58}, "shares_at_the_fermi_level_percent": {"Hf 5d": 23, "Ti 3d": 22, "Ni 3d": 21, "As 4p": 19, "Pd 4d": 9, "As 4s": 1, "the rest": 5}, "states_at_the_fermi_level_per_eV_per_atom_of_its_element": {"Hf 5d": 0.13, "Ti 3d": 0.24, "Ni 3d": 0.12, "Pd 4d": 0.051, "As 4s": 0.003, "As 4p": 0.055}}, "structure": {"cell": {"a": 6.424, "b": 3.792, "c": 7.429, "beta": 90.9}, "sites": [["Hf", "1a", 0, 0, 0], ["Hf", "1b", 0.0788, 0.5, 0.3765], ["Ti", "1a", 0.5131, 0, 0.8713], ["Ni", "1a", 0.9092, 0, 0.6259], ["Ni", "1b", 0.7046, 0.5, 0.1217], ["Pd", "1a", 0.4075, 0, 0.255], ["Pd", "1b", 0.1661, 0.5, 0.7464], ["As", "1a", 0.3213, 0, 0.5737], ["As", "1a", 0.7898, 0, 0.3177], ["As", "1b", 0.3104, 0.5, 0.0571], ["As", "1b", 0.769, 0.5, 0.7931]], "relaxed_in": "r²SCAN", "starting_structure": "a calculated one from the Open Quantum Materials Database"}, "ground_state": {"method": "r²SCAN", "program": "our DFT code", "energy_above_hull_meV_per_atom": 37, "magnetic_order": "none"}, "notes_on_the_results": {"notes": ["Part of Hf 5d lies far down, among the s bands, which pull its lower mark down to −8.5 eV, so that isn't given as a value.", "Within 1.5 eV of the Fermi level the density of states, per eV and atom and averaged over about 0.1 eV, is highest (1.04) at the lower end of that range. Within 1.5 eV of the Fermi level it is lowest (0.10) at −0.05 eV."]}, "run_times": {"this_property": ["Our DFT code, r²SCAN single point with density of states (11 atoms, 270 k-points, 1,530-point k-mesh for the density of states): 2.3 min on 16 vCPUs (Intel Xeon)."]}}